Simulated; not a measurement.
{"formula": "Ca3Si2P4", "space_group": "P2_1/c", "property": "electronic permittivity and Born charges", "method": {"name": "HSE06 perturbation theory, with the ions held, on the structure from r²SCAN", "program": "dft", "known_error": "In our tests of HSE06 on 19 crystals without moments, the electronic permittivity was typically 2% from the measured one, and at worst 35% too low."}, "notes": ["The indices and the reflectance, at normal incidence, hold well below the gap and above the vibrations, and the polarisability is by Clausius and Mossotti's relation. A single permittivity is a mean over directions, and the single index and the reflectance follow from the mean electronic permittivity. The principal indices are listed lowest first, and the birefringence is their spread.", "Tensors have x along a and y in the plane of a and b, and a Born tensor is that of the atom at its site's listed position, with a row for each direction of the field. An element's sites are numbered in the structure's order.", "The structure's stability wasn't tested in HSE06.", "The remaining notes are on the crystal's structure and ground state.", "The gap in r²SCAN is typically 20 to 30% too narrow, by our tests."], "caution": "Some of these results are doubtful; see the notes after them.", "values": {"electronic_permittivity": 8.07, "refractive_index": 2.84, "principal_refractive_indices": [2.76, 2.815, 2.942], "birefringence": 0.182, "reflectance_below_the_gap": 0.23, "electronic_polarisability_Å3_per_formula_unit": 33.0, "electronic_permittivity_tensor": [[7.63, 0, -0.09], [0, 7.92, 0], [-0.09, 0, 8.65]], "born_charges_e": [{"site": "Ca1", "mean": 2.39, "tensor": [[3.02, -0.1, 0.09], [0.17, 1.85, -0.15], [0.06, 0.22, 2.31]]}, {"site": "Ca2", "mean": 2.33, "tensor": [[2.57, -0.15, 0.04], [-0.09, 2.69, -0.02], [0.19, 0.17, 1.73]]}, {"site": "Ca3", "mean": 2.44, "tensor": [[1.91, 0.03, -0.04], [0.17, 2.76, -0.12], [-0.09, -0.16, 2.63]]}, {"site": "Si1", "mean": 1.87, "tensor": [[1.57, -0.32, 0.59], [-0.44, 1.82, 0.57], [0.34, 0.43, 2.2]]}, {"site": "Si2", "mean": 1.73, "tensor": [[1.14, -0.42, -0.4], [-0.5, 1.23, -0.22], [-0.14, 0.17, 2.8]]}, {"site": "P1", "mean": -2.86, "tensor": [[-2.49, -0.35, -0.36], [-0.23, -2.91, -0.51], [-0.42, -0.47, -3.19]]}, {"site": "P2", "mean": -2.57, "tensor": [[-2.64, -0.16, 0.14], [-0.08, -2.42, -0.42], [0.07, -0.5, -2.64]]}, {"site": "P3", "mean": -2.9, "tensor": [[-2.87, 0.4, -0.41], [0.31, -3.01, 0.3], [-0.43, 0.39, -2.83]]}, {"site": "P4", "mean": -2.42, "tensor": [[-2.21, 0.27, 0.35], [0.22, -2.01, 0.11], [0.4, 0.19, -3.03]]}]}, "structure": {"cell": {"a": 7.092, "b": 17.241, "c": 6.931, "beta": 111.77}, "sites": [["Ca", "4e", 0.2168, 0.1837, 0.012], ["Ca", "4e", 0.256, 0.0623, 0.5117], ["Ca", "4e", 0.2613, 0.5581, 0.5046], ["Si", "4e", 0.212, 0.6282, 0.0287], ["Si", "4e", 0.316, 0.7416, 0.9145], ["P", "4e", 0.0102, 0.5615, 0.7563], ["P", "4e", 0.0453, 0.686, 0.2216], ["P", "4e", 0.4927, 0.5681, 0.2389], ["P", "4e", 0.4992, 0.6994, 0.7234]], "relaxed_in": "r²SCAN", "starting_structure": "a calculated one from the Materials Project"}, "ground_state": {"method": "r²SCAN", "program": "dft", "energy_above_hull_meV_per_atom": 0, "magnetic_order": "none"}, "notes_on_the_results": {"notes": ["Those differ slightly, which adds to the error of any difference between the runs, and can by itself fail a check.", "The field's k-mesh was a little too coarse. So HSE06's response is corrected by two thirds of the change that r²SCAN shows from that mesh to a converged one, since HSE06's electronic permittivity changed by about that share in our tests. Uncorrected, the mean electronic permittivity is 7.85.", "Where the gap without exact exchange is narrow or closed, as it is here, HSE06's electronic permittivity can be far off."]}, "run_times": {"this_property": ["HSE06 single point (36 atoms, 12 k-points): 67 s on 16 vCPUs (AMD EPYC).", "HSE06 DFPT permittivity and Born charges with their ground state (36 atoms, 12 k-points): 41 min on 32 vCPUs (AMD EPYC).", "r²SCAN DFPT permittivity and Born charges with their ground state (36 atoms, 12 k-points): 3.9 min on 16 vCPUs (AMD EPYC).", "r²SCAN DFPT permittivity and Born charges with their ground state (36 atoms, 30 k-points, further k-points of its own for the field's response): 3.0 min on 16 vCPUs (AMD EPYC).", "Together these used 24 vCPU-hours."]}}